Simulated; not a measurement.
{"formula": "Ce(HPO3)2", "space_group": "P-3m1", "property": "band gap", "method": {"name": "HSE06, without phonons or spin–orbit coupling, but for the values that name the coupling", "program": "dft", "known_error": "In our three tests on gaps that end in an empty f level, HSE06 without spin–orbit coupling lay 0 to 1.1 eV above the measured optical gap."}, "values": {"band_gap_eV": 3.24, "gap_type": "direct", "valence_top_at": "Γ", "conduction_bottom_at": "Γ", "least_direct_gap_eV": 3.24, "band_gap_with_spin_orbit_eV": 3.15}, "structure": {"cell": {"a": 5.748, "c": 5.186}, "sites": [["Ce", "1a", 0, 0, 0], ["H", "2d", "1/3", "2/3", 0.4056], ["P", "2d", "1/3", "2/3", 0.6755], ["O", "6i", 0.1867, 0.8133, 0.7616]], "relaxed_in": "r²SCAN+rVV10", "starting_structure": "a measured one from the Crystallography Open Database"}, "ground_state": {"method": "r²SCAN+rVV10", "program": "dft", "energy_above_hull_meV_per_atom": 120, "band_gap_eV": 1.69, "magnetic_order": "none"}, "notes_on_the_results": {"notes": ["The conduction bands are as low at A, to within 0.01 eV.", "The gap with spin–orbit coupling is HSE06's, less the 0.09 eV that the coupling takes from the gap in r²SCAN on this structure.", "The remaining notes are on the crystal's structure and ground state.", "Its volume ends 6% smaller and its cell's c ends 8% shorter than in the measured structure from which it began. The calculation leaves out thermal and zero-point expansion."]}, "run_times": {"this_property": ["HSE06 single point with band energies (11 atoms, 80 k-points, bands at 4 k-points): 35 s on 16 vCPUs (AMD EPYC).", "r²SCAN single point, 2 runs (11 atoms): 5 s (80 k-points) and 11 s (336 k-points) on 4 vCPUs (AMD EPYC).", "r²SCAN single point with band energies, 2 runs (11 atoms, 80 k-points): 6 s (bands at 8 k-points) and 10 s (bands at 79 k-points) on 4 vCPUs (AMD EPYC).", "r²SCAN+SOC single point with band energies (11 atoms, 80 k-points, with a search for the band edges over many further k-points): 26 s on 16 vCPUs (AMD EPYC).", "Together these used 18 vCPU-minutes.", "Of these, the runs added for a study of the band edges with spin–orbit coupling (methods run: r²SCAN, r²SCAN+SOC) used 9.1 vCPU-minutes.", "A calculation may also rest on runs that weren't added for it."]}}